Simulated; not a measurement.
{"formula": "PbNiO3", "space_group": "R3c", "property": "band gap", "method": {"name": "HSE06, without phonons or spin–orbit coupling, but for the values that name the coupling", "program": "dft", "known_error": "In our tests on 44 magnetic insulators of 3d metals, HSE06 missed the measured gap, mostly an edge of absorption, by 0.7 eV on average, and was usually too wide."}, "notes": ["HSE06 can hold up moments and open a false gap in a compound that is really a metal, as many with one d electron or a mixed valence are.", "That is with the moments along c, and is only an estimate, since a magnet's band edges may be other states in the two methods.", "Coordinates of k are in the reciprocal axes of the conventional cell.", "The remaining notes are on the crystal's structure and ground state.", "r²SCAN+U can choose the wrong magnetic order, or give one to a crystal that really has none."], "values": {"band_gap_eV": 1.03, "gap_type": "indirect", "valence_top_at": "zone-boundary point k = (0.5, 0, 0.5)", "conduction_bottom_at": "Γ", "least_direct_gap_eV": 1.19, "least_direct_gap_at": "Γ", "band_gap_with_spin_orbit_eV": 1.03, "sizes_of_the_largest_moments_within_atomic_spheres_μB": {"Ni": 1.69}}, "structure": {"cell": {"a": 5.381, "c": 14.159}, "sites": [["Pb", "6a", 0, 0, 0], ["Ni", "6a", 0, 0, 0.2123], ["O", "18b", 0.0507, 0.356, 0.2818]], "relaxed_in": "r²SCAN+U (U = 2.4 eV on Ni)", "starting_structure": "a calculated one from the Materials Project"}, "ground_state": {"method": "r²SCAN+U", "program": "dft", "energy_above_hull_meV_per_atom": 0, "band_gap_eV": 0.34, "band_gap_with_spin_orbit_eV": 0.34, "magnetic_order": "antiferromagnetic"}, "notes_on_the_results": {"notes": ["Spin–orbit coupling doesn't change the gap in r²SCAN+U on this structure, and so is taken not to change HSE06's.", "The coupling changes the ground state's gap by at most a third, and on average narrows its direct gaps by under a third of the least one, so the bands are taken not to be inverted by it."]}, "run_times": {"this_property": ["HSE06 single point (10 atoms, 4×4×4 k-mesh, spin-polarised): 18 s on 16 vCPUs (AMD EPYC)."]}}